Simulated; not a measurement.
{"property": "XPS core-level shifts at a defect", "host": "β-Ga₂O₃", "formula": "Ga2O3", "space_group": "C2/m", "defect": "Mg on a site of Ga next to S on a site of O", "symbol": "Mg_Ga–S_O(+1)", "charge": 1, "series": ["Core-level shifts of Mg in β-Ga₂O₃", "Core-level shifts of S in β-Ga₂O₃", "Core-level shifts of the host's atoms around a guest on a site of Ga next to S on a site of O in β-Ga₂O₃"], "method": "Every value is calculated by DFT, and not measured, in the plane-wave PAW program VASP 6.6.1. The cell has 170 sites, on a lattice from r²SCAN in our DFT code, with one mean-value k-point, a cutoff of 410 eV, a finer grid for the density than usual and the PAW files Ga_d_GW, Mg_GW, O and S_GW. The start is the lowest state of this charge in an earlier search of many sites, shapes and spins, in r²SCAN and HSE06. Its relaxation is in the meta-GGA r²SCAN, as a closed shell. That state's bonds, charges and core levels are used to choose at most three atoms, within 5.5 Å of the defect. On that structure, r²SCAN, the screened hybrid HSE06 and the GGA PBEsol give each one's binding energy as the difference of two total energies (ΔSCF), without and with a whole core hole. Its electron leaves the cell, the valence electrons relax, and the atoms and the other core electrons are held. The hole has no spin, and there is no spin–orbit coupling. Such an energy holds a constant of the PAW file, so only its shift is given, from a reference in the same supercell. Our own code aligns each cell with the perfect one by its far atoms' core levels, and takes out the potential of a charged defect's images, as Kumagai and Oba's point charges (Phys. Rev. B 89, 195205) in the crystal's calculated static permittivity. Bader charges are from critic2, with the smooth valence density summed in the whole density's basins, so they can differ from all-electron ones. The warm-ups start from neutral atoms' density, which in a charged cell draws a harmless warning from VASP's mixer (BRMIX).", "definitions": "A positive shift is to a higher binding energy. It's that between two peaks of one sample, with one Fermi level, in the limit of few defects. A defect that moves the Fermi level also moves all the peaks together, which isn't counted. A charged defect's own potential is counted, with no screening by free carriers or by a nearby defect of the other sign. The initial-state part is from the Kohn–Sham core level in the ground state, and the screening part is the rest, which is negative where the electrons screen the hole better than at the reference. The final state is the one that an SCF with a closed shell reached, and there are no satellites, widths or intensities. Few atoms lie beside a dilute defect, so a shift doesn't show that its peak could be seen. A small v is a vacancy.", "lab_check": "This method missed its lab check, whose mark was a mean miss of 25%. On 36 shifts of a host's atom with one or two known bonds changed, r²SCAN's mean miss was 0.63 eV, or 56% of the measured shifts' mean size (59% in HSE06 and 52% in PBEsol). Of the 34 that were measured at 0.3 eV or more, it gave 33 the right sign and 1 almost no shift, but it gave the smaller shift of Si–H in silicon the wrong sign. All are lines of O, C, Si, Ge or As, so no metal's line was checked, and none was measured at a lone defect in a bulk crystal. They are of the same bond at a surface, at an interface or in a film, where its strain, screening and charge differ. Our shift was too large in 13 of the 14 where our defect was charged (mostly O–H), and too small in 15 of the 22 where it was neutral. On 6 shifts between two forms of a guest, mostly in heavily doped or implanted samples, r²SCAN's mean miss was 2.55 eV (89%), with every sign right. Most of that miss is from two shifts in SiO₂ between forms of opposite charge, which it made about 2.5 times too large.", "known_error": "In our tests in r²SCAN, a cell about twice as large moved 35 shifts at 16 charged defects by a mean 0.02 eV (1.5% of their mean size) and at most 0.08, and 12 shifts at 6 neutral ones by a mean 0.04 eV (6%) and at most 0.15, at a deep defect in silicon. A cutoff of 600 eV with harder PAW files for the light elements moved 20 shifts by a mean 0.01 eV (0.7%). Like atoms' core levels in the perfect cells differ by up to 0.04 eV, and mostly by under 0.01, so a shift of under 0.1 eV means little. Searching 61 defects again, with three times the random moves, found a lower state at 7 of their 183 stable charges (4%).", "notes": ["In our test on one pair of gas molecules, the frozen core of this PAW file for Mg made the Mg 2p shift 13% larger than all-electron ΔSCF's in PySCF.", "In our tests on a few gas molecules, the frozen core of this PAW file for S made S 2p shifts about 6% larger than all-electron ΔSCF's in PySCF."], "lines": [{"line": "Mg 2p", "atom": "Mg1", "which": "the defect's own Mg", "neighbours_in_r²SCAN": "5 O at 1.97 to 2.11 Å and 1 S at 2.68 Å", "Bader_charge_in_r²SCAN_e": 1.68, "against": "the line of Mg_Ga(-1) in the same crystal", "shift_eV": {"r²SCAN": 1.02, "HSE06": 1.04, "PBEsol": 0.97}, "agreement_between_methods": "The three methods agree on the sign. They span 0.07 eV, or 7% of their mean size.", "parts_in_r²SCAN_eV": {"initial_state": 1.09, "screening": -0.07}, "alignment_and_images_included_in_r²SCAN_eV": 0.65, "reference_sites_in_r²SCAN": [{"neighbours": "6 O at 1.99 to 2.14 Å", "Bader_charge_e": 1.69}]}, {"line": "S 2p", "atom": "S2", "which": "the defect's own S", "neighbours_in_r²SCAN": "1 O at 1.70 Å, 2 Ga at 2.24 to 2.38 Å and 1 Mg at 2.68 Å", "Bader_charge_in_r²SCAN_e": -0.07, "against": "the line of S_O(0) in the same crystal", "shift_eV": {"r²SCAN": 2.61, "HSE06": 2.72, "PBEsol": 2.42}, "agreement_between_methods": "The three methods agree on the sign. They span 0.30 eV, or 12% of their mean size.", "parts_in_r²SCAN_eV": {"initial_state": 2.46, "screening": 0.15}, "alignment_and_images_included_in_r²SCAN_eV": 0.24, "reference_sites_in_r²SCAN": [{"neighbours": "3 Ga at 2.18 to 2.28 Å", "Bader_charge_e": -0.97}]}, {"line": "O 1s", "atom": "O3", "which": "the O whose bonds the defect changes most, or one of several such, which is on or near a site of its own, 1.7 Å from the nearest part of the defect", "neighbours_in_r²SCAN": "1 S at 1.70 Å and 2 Ga at 1.96 to 2.18 Å", "Bader_charge_in_r²SCAN_e": -1.17, "against": "the line of O on the same kind of site in the perfect crystal", "shift_eV": {"r²SCAN": 2.25, "HSE06": 2.32, "PBEsol": 2.07}, "shift_from_the_mean_line_of_all_its_sites_eV": {"r²SCAN": 2.03, "HSE06": 2.09, "PBEsol": 1.86}, "agreement_between_methods": "The three methods agree on the sign. They span 0.25 eV, or 11% of their mean size.", "parts_in_r²SCAN_eV": {"initial_state": 2.47, "screening": -0.22}, "alignment_and_images_included_in_r²SCAN_eV": 0.31, "reference_sites_in_r²SCAN": [{"share": 0.33, "neighbours": "4 Ga at 1.87 to 2.08 Å", "Bader_charge_e": -1.31, "shift_from_the_mean_eV": 0.1}, {"share": 0.33, "neighbours": "3 Ga at 1.84 to 1.94 Å", "Bader_charge_e": -1.3, "shift_from_the_mean_eV": 0.12}, {"is_this_atom's": true, "share": 0.33, "neighbours": "3 Ga at 1.84 to 1.94 Å", "Bader_charge_e": -1.3, "shift_from_the_mean_eV": -0.22}]}], "structure_in_r²SCAN": {"shape": "One Mg lies on a 6-fold site of Ga, with 5 O at 1.97 to 2.11 Å and 1 S at 2.68 Å. One S lies 0.71 Å from a 3-fold site of O, with 1 O at 1.70 Å, 2 Ga at 2.24 to 2.38 Å and 1 Mg at 2.68 Å. Those two atoms are 2.68 Å apart. Of the host's other atoms, these have drawn apart: Ga–O from 1.94 to 2.83 Å. The site of Ga that holds Mg is of kind 2 of 2, which has 6 O at 1.94 to 2.07 Å in the perfect crystal. The site of O that holds S is of kind 3 of 3, which has 3 Ga at 1.84 to 1.94 Å in the perfect crystal.", "largest_force_eV_per_Å": 0.03, "triplet_above_the_closed_shell_at_this_structure_and_k_point_eV": 2.53, "nearest_and_most_shifted_atoms": {"columns": "atom, x, y and z (Å from the defect's middle), Bader charge (e), and initial-state shift (eV; Ga 2p, Mg 2p, O 1s and S 2p) from its own site in the perfect crystal, or for one of the defect's own atoms from its reference", "rows": ["Mg1 -0.472 0.948 0.822 +1.68 +1.09", "S2 0.472 -0.948 -0.822 -0.07 +2.46", "O3 1.850 -1.780 -1.364 -1.17 +2.47", "O4 -2.341 0.770 0.234 -1.34 -0.22", "O5 -0.618 2.449 2.114 -1.35 -0.24", "O6 -0.046 2.381 -0.518 -1.35 -0.42", "O7 1.487 0.832 1.421 -1.35 -0.22", "O8 -0.620 -0.769 2.034 -1.34 +0.13", "Ga9 -0.733 -0.731 -2.700 +1.79 +0.87", "Ga10 -0.520 -2.365 0.809 +1.92 +0.54", "O11 2.367 0.887 -1.767 -1.29 +0.22", "O12 1.441 -2.273 1.465 -1.30 +0.33", "Ga13 2.834 -2.185 0.280 +1.90 +0.79", "Ga14 -0.450 3.855 0.639 +2.00 -0.01", "O15 0.792 -0.688 -3.731 -1.30 +0.53", "Ga16 1.266 2.346 2.745 +2.00 +0.05", "Ga17 2.665 -0.573 -2.989 +1.99 +0.78", "Ga18 2.671 -3.885 -3.075 +1.95 +0.84", "O19 2.823 -2.225 -4.198 -1.30 +0.76", "O20 3.749 -3.734 0.251 -1.28 +0.57", "O21 4.480 -3.710 -2.522 -1.29 +0.55"]}, "references": {"Mg_Ga(-1)": "One Mg lies on a 6-fold site of Ga, with 6 O at 1.99 to 2.14 Å. The site of Ga that holds Mg is of kind 2 of 2, which has 6 O at 1.94 to 2.07 Å in the perfect crystal.", "S_O(0)": "One S lies 0.43 Å from a 3-fold site of O, with 3 Ga at 2.18 to 2.28 Å. The site of O that holds S is of kind 3 of 3, which has 3 Ga at 1.84 to 1.94 Å in the perfect crystal."}, "primitive_cell_Å": ["0.0000 3.0398 0.0000", "-1.3888 0.0000 5.6410", "6.1283 -1.5199 0.0022"], "supercell_matrix": [[-2, -2, -1], [-4, 1, 0], [1, -1, -2]], "nearest_image_Å": 12.6}, "run_times": ["r²SCAN relaxation in VASP, with core levels and a triplet's single point, 3 runs (170 atoms): 1,319 to 2,513 s each on 16 vCPUs (AMD EPYC, Intel Xeon).", "r²SCAN relaxation of the perfect cell in VASP, with core levels (170 atoms): 1,010 s on 16 vCPUs (AMD EPYC).", "r²SCAN single point in VASP, and its Bader charges in critic2, 4 runs (170 atoms): 604 to 854 s each on 16 vCPUs (AMD EPYC, Intel Xeon).", "r²SCAN single points without a core hole and with each, in VASP, from a semilocal warm-up, 4 runs (170 atoms): 945 to 3,767 s each on 16 vCPUs (AMD EPYC, Intel Xeon).", "HSE06 single point without a core hole, in VASP, from a semilocal warm-up, 4 runs (170 atoms): 2,408 to 3,511 s each on 16 vCPUs (AMD EPYC).", "HSE06 single point with a core hole, in VASP, from a semilocal warm-up, 8 runs (170 atoms): 2,332 to 3,922 s each on 16 vCPUs (AMD EPYC, Intel Xeon).", "PBEsol single points without a core hole and with each, in VASP, from a semilocal warm-up, 4 runs (170 atoms): 712 to 1,166 s each on 16 vCPUs (AMD EPYC, Intel Xeon).", "PBEsol single point without a core hole, in VASP, from a semilocal warm-up (170 atoms): 371 s on 16 vCPUs (AMD EPYC)."]}